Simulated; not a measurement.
{"formula": "Sr2La4Mg2RuO12", "space_group": "I4/mmm", "property": "Mössbauer parameters", "of": {"nucleus": "99Ru"}, "method": {"name": "r²SCAN", "program": "dft", "known_error": "In our tests its isomer shifts missed 11 measured ones by 0.06 mm/s on average, of a range of 1.9."}, "notes": ["The parameters are for atoms at rest. Velocities are for the γ ray of 89.4 keV. The coupling is eQVzz, for the excited level's tabulated quadrupole moment Q of +231 mb (Stone, IAEA, INDC(NDS)-0833, 2021).", "The hyperfine field rests on the calculated magnetic order, leaves out its orbital and dipolar parts, which can be as large, and isn't given as a value. In our tests on two oxides, with parallel spins, it was 0.9 and 2.9 times the measured one.", "The isomer shift is against Ru metal, from the density at the nucleus by a straight line that is fitted to the measured shifts of 11 sites. Four of those are complex ions, which we calculated in salts of our own choice. We haven't compared this nucleus's calculated couplings with measured ones.", "The gradients are those of the magnetic state, whose order, uneven filling of the orbitals or slight distortion can give a site a gradient or an asymmetry that the structure's symmetry forbids.", "The gradient at Ru depends on how its open d shell is filled, which spin–orbit coupling, left out here, can change. In our tests on four salts of Fe with nearly degenerate d orbitals, the splittings were mostly 1.6 to 3 times too large.", "The remaining notes are on the crystal's structure and ground state.", "Without a U, r²SCAN can turn an insulating oxide or halide with moments into a metal.", "r²SCAN can give a metal moments that are too large, or that the real one lacks, and can choose the wrong order."], "caution": "The crystal's structure or ground state is in some doubt; see the notes after the results.", "values": {"sites": {"Ru": {"isomer_shift_mm_per_s": -0.28, "quadrupole_coupling_mm_per_s": null, "contact_hyperfine_field_T": null}}}, "structure": {"cell": {"a": 3.88, "c": 37.847}, "sites": [["Sr", "4e", 0, 0, 0.4518], ["La", "4e", 0, 0, 0.1212], ["La", "4e", 0, 0, 0.2125], ["Mg", "4e", 0, 0, 0.3335], ["Ru", "2a", 0, 0, 0], ["O", "4c", 0, 0.5, 0], ["O", "4e", 0, 0, 0.055], ["O", "4e", 0, 0, 0.2741], ["O", "4e", 0, 0, 0.3899], ["O", "8g", 0, 0.5, 0.1669]], "relaxed_in": "r²SCAN", "starting_structure": "a calculated one from the Alexandria database"}, "ground_state": {"method": "r²SCAN", "program": "dft", "energy_above_hull_meV_per_atom": 51, "magnetic_order": "ferromagnetic", "kind_of_order_is_decided_in_this_method": false}, "notes_on_the_results": {"notes": ["At Ru the calculation gives a quadrupole coupling eQVzz of −0.02 mm/s, from Vzz = −0.30 along c (towards a neighbouring O) and η = 0 (a coarser mesh of k-points changes it by 0.03 mm/s), with Vzz in 10²¹ V/m². The mesh changes the quadrupole coupling by more than its size, so it isn't given as a value.", "At Ru the calculation gives a contact hyperfine field of −35.0 T, counted as positive along the crystal's net spin moment.", "By Löwdin's projections, Ru's d orbitals hold 6.26 electrons, and dxy + dx²−y² − (dxz + dyz)/2 − dz² is −0.17, with z along the axis of Vzz. These counts move charge from anions to cations, so they compare only between sites with like neighbours, and to about 0.03 electron. A positive imbalance makes Vzz more positive, but uneven p orbitals, which aren't counted, often outweigh it.", "The remaining notes are on the crystal's structure and ground state.", "Another structure of this formula, one from the Materials Project in space group P4/nmm, lies 9 meV per atom below the crystal.", "The magnetic order is undecided, since the lowest states are too close to rank with confidence.", "The Ru ions lie on a symmetry axis and, by a rough count from the net moment, may have their d level partly filled, and no run started from a Jahn–Teller distortion that alternates from ion to ion. So r²SCAN could have missed a gap that needs such a distortion, or an order of the orbitals or charges.", "The ground state leaves out spin–orbit coupling, which is strong on Ru, and can change or remove the moments, and with them the order and any gap."]}, "run_times": {"this_property": ["r²SCAN single point with electric field gradients, 2 runs (21 atoms, spin-polarised): 67 s (324 k-points) and 2.3 min (648 k-points) on 16 vCPUs (Intel Xeon).", "r²SCAN single point (21 atoms, 324 k-points, spin-polarised): 72 s on 16 vCPUs (Intel Xeon).", "Together these used 74 vCPU-minutes."]}}